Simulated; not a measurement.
{"molecule": "TaMe5", "what": "How pentamethyltantalum ionises, takes up an electron and breaks into ions, in the gas", "formula": "C5H15Ta", "ligands": {"Me": "methyl"}, "about": "Each species is calculated as one molecule in vacuum, in its lowest form found. Molecules are chosen to fill series, and some have never been made.", "series": ["The ions of MMe5, in the gas", "The ions of TaX5, in the gas", "The ions of TaMeₙ, in the gas", "The ions of TaMe₅₋ₙClₙ, in the gas", "Ions by the loss of Me from MMe5, in the gas", "Ions by the loss of X from TaX5, in the gas", "Ions by the loss of Me from TaMeₙ, in the gas"], "method": {"program": "PySCF 2.15.1, with density fitting. Our own code converges most of its orbitals, by direct minimisation, moves the atoms, and does some of its sums in a faster order.", "structures": "Relaxed in ωB97X-D3(BJ) and def2-TZVP (def2-SVP on C and H past 12 atoms), with core potentials beyond Kr, and with diffuse s and p functions for an anion. Differences of its forces gave the harmonic vibrations. Hirshfeld's charges and spins rest on spherical, spin-restricted Hartree–Fock atoms in their ground configurations, with fractional fillings.", "search": "A neutral's shapes, conformers and spins were searched with the learned potential OrbMol-v2, and then with DFT. Each ion was relaxed in its likely spins, first in def2-SVP, from the neutral's structure, from forms that the potential proposed and, with up to 8 atoms, from stretched and bent ones. It's the lowest form that any start reached, even if its bonds changed. Other isomers weren't searched for, and may lie lower. For TaMe5⁺, a low form with other bonds that the search had passed over was then tried in ωB97M-V. Whatever its spin, such a further form is given only if, with the shared terms, it's over 0.05 eV below the first in ωB97M-V, and below it in another functional too.", "energies": "Differences of single points on those structures, with all electrons and scalar relativity (X2C), in x2c-TZVPPall with diffuse s, p and d functions (on H, x2c-TZVPall with a diffuse s). Each electronic state is the lowest found in ωB97X-D3(BJ), and the other methods start from it. Open shells are unrestricted, and so is a singlet where that was found to lower it. The main method is ωB97M-V, whose VV10 term is added after convergence, and B2GP-PLYP is a double hybrid. Each species has the spin that is lowest in ωB97M-V, unless all three other functionals put another lower. PBE0, and r²SCAN more so, tend to spread a hole or an extra electron too widely, which makes such ions too stable. An anion counts only if it holds its electron, in ωB97M-V and at its own structure, since the energy of one that doesn't depends on the basis.", "CCSD(T)": "On BHandHLYP's determinant of the same state, in x2c-QZVPPall with diffuse s to f functions (on H, x2c-TZVPPall with diffuse s and p). The empty orbitals are cut to the natural ones with fillings over about 10⁻⁴, and MP2 adds the rest. The valence is correlated, with the outer core of groups 1 to 12 and the filled d shell of groups 13 and 14. It isn't extrapolated to a complete basis.", "shared_terms": "Every method's value includes the same spin–orbit shift, from two-component X2C with Boettger's screening, in a split-valence basis, with 30% exact and 70% non-collinear Slater exchange, whose spin part is scaled where a transition metal's spin would otherwise change. In tests that scaling itself lowered a state by up to 0.14 eV (2% of an ionisation energy), and which states had it isn't recorded. The shift can also miss much of a degenerate level's lowering, which matters most in small radicals of heavy metals. Adiabatic values and thresholds are for 0 K, with the same unscaled zero-point energies. Vertical ones have none. An affinity is positive where the anion lies below the neutral.", "neutrals_whose_search_was_refined_in_PBE0-D3(BJ)_in_dft": ["TaMe5", "TaMe4", "CH3"]}, "checks_against_measurements": ["On 24 measured vertical ionisation energies of transition metals' compounds (d⁰ and d¹⁰ halides and oxides, metallocenes and two carbonyls), ωB97M-V is off by a mean of 0.22 eV (2.3%), which passes the limit of 5% that was set beforehand, as do its trends. It had no case like this one, so this counts as unchecked.", "On 23 measured adiabatic ionisation energies of transition metals' compounds (small oxides, carbonyls, Cp compounds and three monofluorides), ωB97M-V is off by a mean of 0.22 eV (2.9%), which passes the limit of 5% that was set beforehand, as do its trends. It had no case like this one, so this counts as unchecked.", "On 36 measured adiabatic electron affinities of transition metals' compounds (mostly oxides and carbonyls, with only two halides), ωB97M-V is off by a mean of 0.20 eV (9.8%), which passes the limit of 12% that was set beforehand, as do its trends. It had no case like this one, so this counts as unchecked.", "On 14 measured vertical detachment energies (two thirds of them of metal halides' closed-shell anions), ωB97M-V is off by a mean of 0.13 eV (2.7%), but that is too few to judge. It gave no value for 1 more. Its mean signed error is -2.0%, and its largest is 0.22 eV. Its differences between related molecules are 17% off, and 5 of the 5 that are clearly not zero have the right sign. The other methods' mean errors are PBE0-D3(BJ) 11.1% on 14, r²SCAN-D4 15.0% on 14, B2GP-PLYP-D3(BJ) 5.4% on 14, CCSD(T) 1.2% on 14.", "On 16 measured thresholds of dissociative ionisation (of halomethanes, three hydrides and three carbonyls), ωB97M-V is off by a mean of 0.25 eV (2.1%), which passes the limit of 3% that was set beforehand, as do its trends. It had no case like this one, so this counts as unchecked.", "Vertical affinities and the other thresholds have no check of their own."], "check_of_the_search": "120 of these molecules, of up to 25 atoms, were drawn at random and calculated again from other starts, with twice the search. Of 63 main-group ones, 59 kept their ionisation energies and adiabatic affinity within 0.05 eV (about 0.5% of an ionisation energy), and in 1 a value changed by over 0.2 eV or only one search found the ion. Of 57 with a transition metal, 54 kept their ionisation energies and adiabatic affinity within 0.05 eV (about 0.5% of an ionisation energy), and in none a value changed by over 0.2 eV or only one search found the ion.", "check_in_a_second_code": "Psi4 1.11 repeated ωB97M-V's single points for 56 small molecules drawn at random, from its own first guess and with no search for the electronic state. Of 99 adiabatic ionisation energies and affinities, 88 agree within 0.02 eV (about 0.2% of an ionisation energy, or 1% of an affinity), and 9 differ by over 0.1 eV. In 8 of those Psi4's total energies are the higher, as they would be if it stopped in a higher state. The median difference is 0.3 meV. ", "doubts": ["Some of these results are doubtful; see the notes after them."], "ionisation": {"vertical_ionisation_energy": {"eV": {"ωB97M-V": 8.96, "PBE0-D3(BJ)": 8.65, "r²SCAN-D4": 8.46, "B2GP-PLYP-D3(BJ)": 8.84, "CCSD(T)": 8.99}, "agreement": "They agree on its sign, and span 0.53 eV (6% of ωB97M-V's).", "of_which_eV": {"spin–orbit": -0.12}}, "adiabatic_ionisation_energy": {"the_ion_is": "rearranged", "eV": {"ωB97M-V": 7.64, "PBE0-D3(BJ)": 7.51, "r²SCAN-D4": 7.4, "B2GP-PLYP-D3(BJ)": 7.6, "CCSD(T)": 7.75}, "agreement": "They agree on its sign, and span 0.35 eV (5% of ωB97M-V's).", "of_which_eV": {"zero-point": -0.09, "spin–orbit": -0.01}}, "the_ion's_relaxation_from_the_neutral's_structure_in_ωB97M-V_eV": -1.34, "the_orbital_that_is_emptied_in_ωB97M-V": {"percent_on": {"C 2p": 68, "Ta 5d": 19, "H 1s": 6, "C 2s": 5}, "rms_radius_Å": 2.0, "without_that_electron_it_is_a": "doublet"}, "notes": ["TaMe5⁺ has 1 stretched or broken C–H bond (2.56 Å) and 1 new C–H contact at a bonding distance (1.11 Å).", "A spectrum is unlikely to show the adiabatic value, since that form is so unlike the neutral, and a barrier may lie between them.", "In ωB97M-V a doublet form of TaMe5⁺ with the neutral's bonds lies 0.15 eV higher at 0 K, and gives an ionisation energy of 7.79 eV."]}, "attachment": {"vertical_electron_affinity": {"eV": {"ωB97M-V": 0.2, "PBE0-D3(BJ)": 0.11, "r²SCAN-D4": 0.11, "B2GP-PLYP-D3(BJ)": 0.08, "CCSD(T)": 0.19}, "agreement": "They agree on its sign, and span 0.12 eV (60% of ωB97M-V's).", "of_which_eV": {"spin–orbit": 0.02}}, "adiabatic_electron_affinity": {"eV": {"ωB97M-V": 0.51, "PBE0-D3(BJ)": 0.35, "r²SCAN-D4": 0.29, "B2GP-PLYP-D3(BJ)": 0.36, "CCSD(T)": 0.52}, "agreement": "They agree on its sign, and span 0.23 eV (45% of ωB97M-V's).", "of_which_eV": {"zero-point": 0.12, "spin–orbit": 0.0}}, "anion's_vertical_detachment_energy": {"eV": {"ωB97M-V": 0.86, "PBE0-D3(BJ)": 0.74, "r²SCAN-D4": 0.66, "B2GP-PLYP-D3(BJ)": 0.72, "CCSD(T)": 0.82}, "agreement": "They agree on its sign, and span 0.20 eV (23% of ωB97M-V's).", "of_which_eV": {"spin–orbit": 0.02}}, "the_ion's_relaxation_from_the_neutral's_structure_in_ωB97M-V_eV": -0.21, "the_extra_electron's_orbital_in_the_relaxed_anion_in_ωB97M-V": {"percent_on": {"Ta 5d": 85, "H 1s": 10}, "rms_radius_Å": 1.6, "without_that_electron_it_is_a": "singlet"}}, "breaking": {"a_threshold_is": "The least energy that an electron has to bring, for two parts at rest in their lowest forms. An ion can appear later than that, since no barrier or rate of breaking is calculated, and attachment happens only at the molecule's resonances, which aren't calculated either. A negative threshold means that the step gives out energy. To break a bond into neutrals or an ion pair, an electron usually has to excite the molecule first, which can take several eV more than the energy given. Only the breaks that are listed were calculated, and another, such as one within a ligand or the loss of H2 or HX, may need less.", "breaks": [{"parts": [{"species": "TaMe4", "name": "tetramethyltantalum", "spins": {"TaMe4": "doublet", "TaMe4⁺": "singlet", "TaMe4⁻": "triplet"}, "in_ωB97M-V_eV": {"adiabatic ionisation energy": 5.71, "adiabatic electron affinity": 0.19}}, {"species": "CH3", "name": "methyl radical", "spins": {"CH3": "doublet", "CH3⁺": "singlet", "CH3⁻": "singlet"}, "in_ωB97M-V_eV": {"adiabatic ionisation energy": 9.74, "adiabatic electron affinity": 0.05}}], "thresholds": [{"bond dissociation energy at 0 K": "TaMe5 → TaMe4 + CH3", "eV": {"ωB97M-V": 2.35, "PBE0-D3(BJ)": 2.32, "r²SCAN-D4": 2.25, "B2GP-PLYP-D3(BJ)": 2.4, "CCSD(T)": 2.42}, "agreement": "They agree on its sign, and span 0.17 eV (7% of ωB97M-V's).", "of_which_eV": {"zero-point": -0.26, "spin–orbit": 0.01}}, {"dissociative ionisation": "e⁻ + TaMe5 → TaMe4⁺ + CH3 + 2 e⁻", "eV": {"ωB97M-V": 8.06, "PBE0-D3(BJ)": 7.91, "r²SCAN-D4": 7.77, "B2GP-PLYP-D3(BJ)": 8.0, "CCSD(T)": 8.15}, "agreement": "They agree on its sign, and span 0.38 eV (5% of ωB97M-V's).", "of_which_eV": {"zero-point": -0.21, "spin–orbit": -0.01}, "dissociation_energy_of_TaMe5⁺_into_these_in_ωB97M-V_eV": 0.42}, {"dissociative ionisation": "e⁻ + TaMe5 → TaMe4 + CH3⁺ + 2 e⁻", "eV": {"ωB97M-V": 12.09, "PBE0-D3(BJ)": 12.31, "r²SCAN-D4": 12.4, "B2GP-PLYP-D3(BJ)": 12.17, "CCSD(T)": 12.22}, "agreement": "They agree on its sign, and span 0.31 eV (3% of ωB97M-V's).", "of_which_eV": {"zero-point": -0.22, "spin–orbit": 0.01}, "dissociation_energy_of_TaMe5⁺_into_these_in_ωB97M-V_eV": 4.45}, {"dissociative attachment": "e⁻ + TaMe5 → TaMe4⁻ + CH3", "eV": {"ωB97M-V": 2.17, "PBE0-D3(BJ)": 2.18, "r²SCAN-D4": 2.11, "B2GP-PLYP-D3(BJ)": 2.3, "CCSD(T)": 2.17}, "agreement": "They agree on its sign, and span 0.19 eV (9% of ωB97M-V's).", "of_which_eV": {"zero-point": -0.31, "spin–orbit": 0.02}, "dissociation_energy_of_TaMe5⁻_into_these_in_ωB97M-V_eV": 2.68}, {"dissociative attachment": "e⁻ + TaMe5 → TaMe4 + CH3⁻", "eV": {"ωB97M-V": 2.3, "PBE0-D3(BJ)": 2.39, "r²SCAN-D4": 2.38, "B2GP-PLYP-D3(BJ)": 2.45, "CCSD(T)": 2.36}, "agreement": "They agree on its sign, and span 0.15 eV (7% of ωB97M-V's).", "of_which_eV": {"zero-point": -0.29, "spin–orbit": 0.01}, "dissociation_energy_of_TaMe5⁻_into_these_in_ωB97M-V_eV": 2.81}, {"ion pair": "e⁻ + TaMe5 → TaMe4⁺ + CH3⁻ + e⁻", "eV": {"ωB97M-V": 8.01, "PBE0-D3(BJ)": 7.98, "r²SCAN-D4": 7.9, "B2GP-PLYP-D3(BJ)": 8.05, "CCSD(T)": 8.1}, "agreement": "They agree on its sign, and span 0.20 eV (2% of ωB97M-V's).", "of_which_eV": {"zero-point": -0.24, "spin–orbit": -0.01}}]}], "notes": ["In ωB97M-V the lowest dissociative ionisation here is e⁻ + TaMe5 → TaMe4⁺ + CH3 + 2 e⁻, at 8.06 eV. It's the lowest in the other methods too.", "In ωB97M-V the lowest dissociative attachment here is e⁻ + TaMe5 → TaMe4⁻ + CH3, at 2.17 eV. It's the lowest in the other methods too."]}, "structures": [{"species": "TaMe5", "spin": "singlet", "in_ωB97X-D3(BJ)": {"parts": [{"part": "Ta", "count": 1, "Hirshfeld_charge_e": 0.73}, {"part": "Me", "count": 4, "distances_Å": {"Ta–C": 2.175}, "Hirshfeld_charge_e": -0.15}, {"part": "Me", "count": 1, "distances_Å": {"Ta–C": 2.143}, "Hirshfeld_charge_e": -0.12}], "angles_degrees": {"C–Ta–C": [82, 111, 112, 136]}, "zero_point_energy_eV": 4.782, "atoms_Å": "Ta 0.000 0.000 0.000; C 0.081 1.232 1.791; H -0.444 2.189 1.626; H 1.106 1.460 2.127; H -0.431 0.701 2.614; C -2.011 -0.549 -0.500; H -2.029 -1.451 -1.138; H -2.525 0.263 -1.047; H -2.599 -0.767 0.410; C 0.607 1.864 -0.942; H 0.608 1.763 -2.041; H -0.120 2.652 -0.675; H 1.605 2.212 -0.632; C 1.442 -0.824 -1.404; H 2.475 -0.476 -1.236; H 1.444 -1.927 -1.368; H 1.148 -0.518 -2.424; C 0.917 -1.458 1.328; H 0.391 -1.493 2.298; H 0.833 -2.456 0.860; H 1.985 -1.271 1.526"}}, {"species": "TaMe5⁺", "spin": "doublet", "⟨S²⟩_in_ωB97M-V": 0.75, "starts_relaxed": {"by the learned potential": 18, "by DFT": 4}, "in_ωB97X-D3(BJ)": {"parts": [{"part": "Ta", "count": 1, "Hirshfeld_charge_e": 0.85, "Hirshfeld_spin": 0.19}, {"part": "Me", "count": 1, "distances_Å": {"Ta–C": 3.387}, "Hirshfeld_charge_e": 0.04, "Hirshfeld_spin": 0.02}, {"part": "Me", "count": 1, "distances_Å": {"Ta–C": 2.072}, "Hirshfeld_charge_e": 0.08, "Hirshfeld_spin": 0.75}, {"part": "Me", "count": 3, "distances_Å": {"Ta–C": 2.087}, "Hirshfeld_charge_e": 0.01, "Hirshfeld_spin": 0.01}], "angles_degrees": {"C–Ta–C": [73, 74, 80, 104, 105, 113, 115, 176]}, "zero_point_energy_eV": 4.693, "atoms_Å": "Ta 0.000 0.000 0.000; C -2.096 0.306 2.643; H -1.038 0.443 2.904; H -2.512 -0.512 3.247; H -2.643 1.237 2.842; C -1.817 -0.400 -0.913; H -2.244 -1.411 -1.006; H -2.464 0.375 -1.355; H -2.234 0.046 1.577; C 0.168 1.967 0.680; H 0.825 2.532 -0.007; H -0.831 2.442 0.677; H 0.586 2.029 1.700; C 1.388 -0.146 -1.553; H 2.405 0.051 -1.165; H 1.371 -1.157 -1.998; H 1.166 0.591 -2.346; C 0.576 -1.468 1.368; H -0.291 -2.116 1.600; H 1.367 -2.095 0.915; H 0.960 -1.041 2.311"}}, {"species": "TaMe5⁻", "spin": "doublet", "⟨S²⟩_in_ωB97M-V": 0.75, "starts_relaxed": {"by the learned potential": 18, "by DFT": 2}, "in_ωB97X-D3(BJ)": {"parts": [{"part": "Ta", "count": 1, "Hirshfeld_charge_e": 0.52, "Hirshfeld_spin": 0.8}, {"part": "Me", "count": 2, "distances_Å": {"Ta–C": 2.262}, "Hirshfeld_charge_e": -0.34, "Hirshfeld_spin": 0.05}, {"part": "Me", "count": 1, "distances_Å": {"Ta–C": 2.196}, "Hirshfeld_charge_e": -0.25, "Hirshfeld_spin": 0.03}, {"part": "Me", "count": 2, "distances_Å": {"Ta–C": 2.226}, "Hirshfeld_charge_e": -0.29, "Hirshfeld_spin": 0.03}], "angles_degrees": {"C–Ta–C": [81, 82, 86, 105, 112, 117, 131, 150]}, "zero_point_energy_eV": 4.667, "atoms_Å": "Ta 0.000 0.000 0.000; C -0.099 1.314 1.838; H -0.492 2.344 1.717; H 0.897 1.403 2.320; H -0.746 0.791 2.577; C -2.081 -0.556 -0.428; H -2.136 -1.544 -0.925; H -2.562 0.186 -1.094; H -2.677 -0.612 0.504; C 0.749 1.889 -0.909; H 1.541 1.817 -1.676; H -0.192 2.148 -1.453; H 0.970 2.739 -0.238; C 1.202 -0.893 -1.695; H 2.281 -0.937 -1.439; H 0.875 -1.951 -1.808; H 1.126 -0.411 -2.690; C 0.994 -1.494 1.305; H 0.575 -1.591 2.327; H 1.100 -2.509 0.871; H 2.026 -1.102 1.428"}}], "notes_on_the_results": {"doubts": ["TaMe4 keeps 1 imaginary mode, of up to 132i cm⁻¹, which pushing the atoms that way didn't remove."]}, "run_times": ["ωB97X-D3(BJ) relaxations of a neutral species, with its vibrations, and its single points in four functionals and with spin–orbit coupling, and its ions at that structure, its Hartree–Fock orbitals and its dipole in small fields, in PySCF, 2 runs (17 to 21 atoms): 1,001 to 1,005 s each on 8 vCPUs (AMD EPYC, Intel Xeon).", "CCSD(T) in a quadruple-zeta basis, in PySCF, 6 runs (21 atoms): 888 to 4,582 s each on 32 vCPUs (AMD EPYC, Intel Xeon).", "search over the ions' shapes, conformers and spins, with the learned potential OrbMol-v2, 3 runs (4 to 21 atoms): 24 to 79 s each on 4 vCPUs (AMD EPYC, Intel Xeon).", "ωB97X-D3(BJ) relaxations of a cation, with its vibrations, and its single points in four functionals and with spin–orbit coupling, in PySCF, 3 runs (17 to 21 atoms): 391 to 872 s each on 8 vCPUs (AMD EPYC, Intel Xeon).", "ωB97X-D3(BJ) relaxations of an anion, with its vibrations, and its single points in four functionals and with spin–orbit coupling, in PySCF, 2 runs (17 to 21 atoms): 780 to 1,024 s each on 8 vCPUs (AMD EPYC).", "CCSD(T) in a quadruple-zeta basis, in PySCF, 6 runs (17 atoms): 377 to 4,718 s each on 16 vCPUs (AMD EPYC).", "ωB97X-D3(BJ) relaxations of a neutral species, with its vibrations, and its single points in four functionals and with spin–orbit coupling, and its ions at that structure, its Hartree–Fock orbitals and its dipole in small fields, in PySCF (4 atoms): 35 s on 4 vCPUs (AMD EPYC).", "CCSD(T) in a quadruple-zeta basis, in PySCF, 3 runs (4 atoms): 9 to 14 s each on 4 vCPUs (AMD EPYC).", "ωB97X-D3(BJ) relaxations of a cation, with its vibrations, and its single points in four functionals and with spin–orbit coupling, in PySCF (4 atoms): 17 s on 4 vCPUs (AMD EPYC).", "ωB97X-D3(BJ) relaxations of an anion, with its vibrations, and its single points in four functionals and with spin–orbit coupling, in PySCF (4 atoms): 29 s on 4 vCPUs (AMD EPYC)."]}